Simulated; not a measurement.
{"formula": "Ba2RhPt3In4", "space_group": "P-4m2", "property": "orbital make-up of the electronic states", "method": {"name": "r²SCAN, with Löwdin's projections of the states", "program": "our DFT code", "known_error": "In our tests on 61 crystals, our DFT code and VASP agreed within 0.05 eV on a centre and 1 point on a share nine times in ten, but another choice of orbitals often changes a share by 10 to 60% of itself, and typically moves a centre by 0.1 eV, or by 0.3 for an early metal's d and 0.7 for a metal's p."}, "notes": ["Our DFT code projects the states on free atoms' orbitals, made orthogonal by Löwdin's method, and our own script averages over energy, so counts and shares are approximate.", "A shell's centre is the mean energy of the middle 80% of its filled states, over all its element's atoms, and its marks are the means around their 10% and 90% points. Its count includes its share of the bonds, so a formally empty shell has one too.", "Energies are from the Fermi level, and states are counted down to −12 eV, or −17 for Ba 5p, In 5s and In 5p. A shell may have gaps between its marks, so its centre is a mean and needn't be a level. Weight in a distant band can pull a mark far out, and the centre too.", "Densities of states are of both spins, and are converged to about 5%, except beside narrow peaks and in dips. Those at the Fermi level are averaged over about 0.1 eV, so beside a steep edge they take in its tail.", "The rest of the states lies in shells that aren't named, such as most elements' outer s, or in no orbital, as between the atoms. Most metals' empty p shells aren't projected on, so their neighbours' counts and shares take in part of that weight.", "The empty d shell of Ba is projected on for the shares, and not for the counts.", "The d shell of Ba is wide enough to take in part of the neighbours' states, so its weight at the Fermi level can be too high.", "These states are calculated without spin–orbit coupling, which would split Ba 5p, In 5p and Pt 5d."], "caution": "The crystal's structure or ground state is in some doubt; see the notes after the results.", "values": {"filled_shells": {"Ba 5p": {"electrons_per_atom": 5.9, "centre_eV": -13.51, "lower_mark_eV": -13.6, "upper_mark_eV": -12.8}, "Rh 4d": {"electrons_per_atom": 8.6, "centre_eV": -1.87, "lower_mark_eV": -3.3, "upper_mark_eV": -1.1}, "Pt 5d": {"electrons_per_atom": 9.2, "centre_eV": -3.07, "lower_mark_eV": -4.2, "upper_mark_eV": -2.0}, "In 5s": {"electrons_per_atom": 1.3, "centre_eV": -5.69, "lower_mark_eV": -7.8, "upper_mark_eV": -1.3}, "In 5p": {"electrons_per_atom": 2.1, "centre_eV": -2.94, "lower_mark_eV": -7.1, "upper_mark_eV": -0.4}}, "states_at_the_fermi_level_per_eV_per_atom": 0.53, "mean_states_per_eV_per_atom_in_ranges_from_the_fermi_level": {"−1.5 to 0 eV": 0.48, "−0.3 to 0 eV": 0.49, "0 to 0.3 eV": 0.57, "0 to 1.5 eV": 0.53}, "shares_at_the_fermi_level_percent": {"In 5p": 39, "Ba 5d": 18, "Pt 5d": 15, "Rh 4d": 12, "In 5s": 6, "the rest": 10}, "states_at_the_fermi_level_per_eV_per_atom_of_its_element": {"Ba 5d": 0.47, "Rh 4d": 0.64, "Pt 5d": 0.27, "In 5s": 0.085, "In 5p": 0.52}}, "structure": {"cell": {"a": 4.704, "c": 10.931}, "sites": [["Ba", "2g", 0, 0.5, 0.2377], ["Rh", "1a", 0, 0, 0], ["Pt", "1b", 0.5, 0.5, 0], ["Pt", "2g", 0, 0.5, 0.6306], ["In", "1c", 0.5, 0.5, 0.5], ["In", "1d", 0, 0, 0.5], ["In", "2g", 0, 0.5, 0.8805]], "relaxed_in": "r²SCAN", "starting_structure": "a calculated one from the Alexandria database"}, "ground_state": {"method": "r²SCAN", "program": "our DFT code", "energy_above_hull_meV_per_atom": 29, "magnetic_order": "ferromagnetic", "kind_of_order_is_decided_in_this_method": false}, "notes_on_the_results": {"notes": ["Within 1.5 eV of the Fermi level the density of states, per eV and atom and averaged over about 0.1 eV, is highest (0.98) at the lower end of that range. Within 1.5 eV of the Fermi level it is lowest (0.34) at −0.85 eV.", "The remaining notes are on the crystal's structure and ground state.", "The magnetic order is undecided, since the lowest states are too close to rank with confidence. DFT often gives a metal weak moments that the real one lacks, so this one's may not be real."]}, "run_times": {"this_property": ["Our DFT code, r²SCAN single point with density of states, 2 runs (10 atoms, 256 k-points, 1,176-point k-mesh for the density of states, spin-polarised): 94 to 97 s each on 16 vCPUs (AMD EPYC).", "Of these, the runs added for the analysis of the shells (methods run: r²SCAN) used 25 vCPU-minutes.", "Of these, the runs added for the analysis of the Fermi level (methods run: r²SCAN) used 26 vCPU-minutes.", "A calculation may also rest on runs that weren't added for it."]}}